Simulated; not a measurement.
{"formula": "Pt3AlSi5", "space_group": "C2/c", "property": "optical response and colour of a metal", "method": {"name": "r²SCAN", "program": "dft", "known_error": "In our tests on 21 metals, its reflectance near 633 nm missed the measured one by 4 percentage points in the median, but by 19 to 28 in copper, TiN and AuAl₂, and in an earlier test by 38 in VN."}, "notes": ["The spectrum is that of independent particles, without local fields or spin–orbit coupling. The free electrons' damping isn't calculated, but taken as 0.1 eV. The transitions between bands are smeared by 0.1 eV, and their lifetimes, which would smooth peaks and dips, are left out.", "A reflectance is a flat surface's at normal incidence, and the colour is that of its mirror reflection in daylight. They and ε are means over polarisations. The film is free-standing and has that mean ε, and the sunlight is AM1.5G. The sphere is far smaller than the wavelength, and a value for a range is a mean over photon energy. The dip is the lowest clear local minimum from 390 to 750 nm, and its place is only rough.", "The lowest plasmon is taken as the first energy at which ε₁ rises through zero with an ε₂ under 2, or under 5 if that zero is sharp. The strongest peak of energy loss can lie far higher. Over 8 eV ε₁ often grazes zero, so the plasmon can be many eV wide, and another zero could have counted. Its energy hasn't been tested against measurement."], "values": {"unscreened_plasma_energy_of_free_electrons_eV": 4.94, "least_unscreened_plasma_energy_over_polarisations_eV": 4.78, "polarisation_of_plasmon_and_onset": "none, as they are those of the mean ε", "lowest_plasmon_eV": 20.92, "interband_onset_eV": null, "reflectance_percent": {"450 nm": 34, "550 nm": 34, "633 nm": 43, "650 nm": 45}, "permittivity_at_633_nm": {"ε1": -0.95, "ε2": 9.3}, "dip_in_reflectance": {"wavelength_nm": 510, "reflectance_percent": 32}, "interband_ε2": {"0.5 eV": 39, "0.75 eV": 29, "1 eV": 27, "1.25 eV": 18, "1.5 eV": 13, "2 eV": 8.7, "3 eV": 9.9, "5 eV": 11}, "plasmonic_quality_−ε1/ε2_at_633_nm": 0.1, "colour_CIELAB": {"L*": 66, "a*": 8, "b*": 2, "C*": 9}, "sunlight_absorbed_by_an_opaque_piece_percent": 46, "daylight_through_a_10_nm_film_percent": 47, "width_of_hyperbolic_range_eV": 0.0, "absorption_of_a_small_sphere_in_water_um2_per_um3": {"400 to 700 nm": 18, "700 to 1350 nm": 8.4}, "mean_interband_ε2_from_800_to_2500_nm": 24}, "structure": {"cell": {"a": 12.958, "b": 5.738, "c": 8.164, "beta": 108.77}, "sites": [["Pt", "4a", 0, 0, 0], ["Pt", "8f", 0.17, 0.4902, 0.3354], ["Al", "4e", 0, 0.7419, 0.25], ["Si", "4e", 0, 0.2466, 0.25], ["Si", "8f", 0.1637, 0.2541, 0.586], ["Si", "8f", 0.166, 0.2481, 0.0796]], "relaxed_in": "r²SCAN", "starting_structure": "a guess, made by putting other elements into another crystal's structure, and relaxing or resizing it with learned potentials"}, "ground_state": {"method": "r²SCAN", "program": "dft", "energy_above_hull_meV_per_atom": 0, "magnetic_order": "none"}, "notes_on_the_results": {"notes": ["The free electrons' plasma energy is 4.94 eV (5.0 at 22° from a, 5.0 along b and 4.8 at 41° from c). The mean ε₁ first rises through zero at 2.05 eV, but with an ε₂ of 8.8 that is too damped to count as a plasmon. The lowest zero that is sharp, or has little loss, is the plasmon at 20.92 eV.", "Up to 8 eV, the mean ε₂ of the transitions between bands has a local peak of 13 at 4.3 eV. It is already over 1 at 0.3 eV, the lowest energy that is looked at, so no onset is given. A clear window, in which it stays under 1 just above the plasmon, is looked for only where the plasmon lies under 5 eV.", "Between 0.5 and 5 eV, a small sphere of it in water absorbs with its most prominent peak at 2.08 eV, where its cross-section for each volume is 22 μm² per μm³ and ε is 0.15 + 8.4i for the polarisation that absorbs most. By 5 eV that cross-section has risen further, to 40. The sphere's plasmon needs ε₁ near −3.5 and a small ε₂."]}, "run_times": {"this_property": ["r²SCAN single point with independent-particle optics (18 atoms, 240 k-points, 196 bands, k·p interpolation between the k-points): 91 s on 16 vCPUs (AMD EPYC)."]}}